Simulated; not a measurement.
{"formula": "ZnTe", "space_group": "P6_3mc", "property": "point defect", "of": {"defect": "I on Te's site"}, "method": {"name": "HSE06 supercell at one k-point, with the atoms held where r²SCAN+rVV10 left them after a search in PBEsol, and corrected for its size", "program": "VASP 6.6.1, with our DFT code for the band gap and the permittivities, and pydefect 0.10.1 for the correction", "known_error": "Twenty donors' levels were 0.13 eV from measured ones on average, but the eight deeper than 0.1 eV were 0.3 off and the worst 1.2."}, "notes": ["Charges from +1 to −1 were calculated, in a supercell of 48 atoms whose images lie 11.1 Å apart. There, at one mean-value k-point, away from Γ, VASP relaxed 13 defect structures with PBEsol, and then, with r²SCAN+rVV10, the best at each charge that the defect held. A relaxation stops, often at its first step in the second functional, once it is predicted to gain under 4 meV more in the first or 8 meV in the second, and that gain is counted. One that runs out of steps may have up to 50 meV left. The size correction (after Kumagai and Oba) uses a static permittivity of 9.8 to 10.3 by axis.", "Only the nearest neighbours are listed, so longer bonds may be left out.", "The remaining notes are on the crystal's structure and ground state.", "A real form can lie above another if it is made at high pressure or temperature. DFT can also misrank two forms, as r²SCAN puts rutile above anatase, and hcp Co above bcc.", "The gap in r²SCAN+rVV10 is typically 20 to 30% too narrow, by our tests.", "With spin–orbit coupling a gap in r²SCAN+rVV10 is usually too narrow, so it needn't be nearer the real one than the gap without."], "caution": "Some of these results are doubtful; see the notes after them.", "values": {"host_band_gap_eV": 2.34, "stable_charges": [1, -1], "further_charges_may_be_stable": true, "transition_levels": [{"charges": "+1/-1", "above_valence_band_eV": 2.24, "below_conduction_band_eV": 0.11}]}, "structure": {"cell": {"a": 4.288, "c": 7.065}, "sites": [["Zn", "2b", "1/3", "2/3", 0], ["Te", "2b", "1/3", "2/3", 0.3732]], "relaxed_in": "r²SCAN+rVV10", "starting_structure": "a measured one from the Crystallography Open Database"}, "ground_state": {"method": "r²SCAN+rVV10", "program": "our DFT code", "energy_above_hull_meV_per_atom": 6, "magnetic_order": "none"}, "notes_on_the_results": {"notes": ["VASP then ran HSE06 on three of the defect's structures and on the perfect cell, with the atoms held. Those are the states that were stable in r²SCAN or might become so, and the hybrid hasn't tested any other charge. The valence-band top is the perfect cell's highest level, moved by r²SCAN's step from its k-point to the true top, and the gap of 2.3 eV is HSE06's by our DFT code. These values leave out spin–orbit coupling, which narrows the ground state's gap by 0.28 eV.", "As the Fermi level rises through the gap, the defect's charge goes from +1 to −1. (+1/−1) lies 2.24 eV above the valence-band top and 0.11 eV below the conduction-band bottom. It takes more than one electron at once, but there the charge 0 lies 0.09 eV higher by a hydrogen-like estimate, so near that a negative U isn't shown.", "Counting from the valence-band top, the study from r²SCAN+rVV10's energies, in the same gap, has (+1/−1) at 2.10 eV.", "At a charge of +1, it has 4 Zn at 2.84 to 2.87 Å, where Te had 4 Zn at 2.63 Å. At a charge of −1, it has 3 Zn at 2.76 Å, where Te had 4 Zn at 2.63 Å (of which 1 Zn is now 4.81 Å away), and one Zn atom has moved 2.2 Å away from the defect's site.", "The level (+1/−1) lies so near the conduction-band bottom that the charge −1 may not be stable.", "The remaining notes are on the crystal's structure and ground state.", "The crystal lies 6 meV per atom above another structure of this formula, a measured one (COD 1540181) in space group F-43m."]}, "run_times": {"this_property": ["Our DFT code, r²SCAN single point, 2 runs (4 atoms): 5 s (108 k-points) and 8 s (486 k-points) on 4 vCPUs (AMD EPYC).", "Our DFT code, r²SCAN single point with band energies, 3 runs (4 atoms): from 5 s (108 k-points, bands at 3 k-points) to 9 s (108 k-points, bands at 64 k-points) on 4 vCPUs (AMD EPYC), summing to 21 s.", "Our DFT code, HSE06 single point with band energies (4 atoms, 108 k-points, bands at 2 k-points): 36 s on 16 vCPUs (AMD EPYC).", "Our DFT code, r²SCAN DFPT Γ-point phonons, permittivity and Born charges with their ground state (4 atoms, 196 k-points, 600-point k-mesh for the density and further k-points of its own for the field's response): 79 s on 4 vCPUs (AMD EPYC).", "pydefect, finite-size charge corrections, 18 runs: 2 to 4 s each on 4 vCPUs (AMD EPYC), summing to 44 s.", "Its runs, timed or not, include those on the perfect crystal, and the semilocal search for the defect's structures."]}}